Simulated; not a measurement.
{"formula": "Ca3In2Sn4", "space_group": "C2/m", "property": "optical response and colour of a metal", "method": {"name": "r²SCAN", "program": "dft", "known_error": "In our tests on 21 metals, its reflectance near 633 nm missed the measured one by 4 percentage points in the median, but by 19 to 28 in copper, TiN and AuAl₂, and in an earlier test by 38 in VN."}, "notes": ["The spectrum is that of independent particles, without local fields or spin–orbit coupling. The free electrons' damping isn't calculated, but taken as 0.1 eV. The transitions between bands are smeared by 0.1 eV, and their lifetimes, which would smooth peaks and dips, are left out.", "A reflectance is a flat surface's at normal incidence, and the colour is that of its mirror reflection in daylight. They and ε are means over polarisations. The film is free-standing and has that mean ε, and the sunlight is AM1.5G. The sphere is far smaller than the wavelength, and a value for a range is a mean over photon energy.", "The lowest plasmon is taken as the first energy at which ε₁ rises through zero with an ε₂ under 2, or under 5 if that zero is sharp. The strongest peak of energy loss can lie far higher. Over 8 eV ε₁ often grazes zero, so the plasmon can be many eV wide, and another zero could have counted. Its energy hasn't been tested against measurement."], "values": {"unscreened_plasma_energy_of_free_electrons_eV": 2.24, "least_unscreened_plasma_energy_over_polarisations_eV": 1.14, "polarisation_of_plasmon_and_onset": "in the direction in which the crystal conducts best", "lowest_plasmon_eV": 12.09, "interband_onset_eV": null, "reflectance_percent": {"450 nm": 60, "550 nm": 55, "633 nm": 54, "650 nm": 54}, "permittivity_at_633_nm": {"ε1": 9.4, "ε2": 24}, "interband_ε2": {"0.5 eV": 18, "0.75 eV": 21, "1 eV": 23, "1.25 eV": 27, "1.5 eV": 27, "2 eV": 24, "3 eV": 19, "5 eV": 5.1}, "colour_CIELAB": {"L*": 79, "a*": 0, "b*": -4, "C*": 4}, "sunlight_absorbed_by_an_opaque_piece_percent": 45, "daylight_through_a_10_nm_film_percent": 17, "width_of_hyperbolic_range_eV": 0.0, "absorption_of_a_small_sphere_in_water_um2_per_um3": {"400 to 700 nm": 11, "700 to 1350 nm": 3.3}, "mean_interband_ε2_from_800_to_2500_nm": 24}, "structure": {"cell": {"a": 13.016, "b": 4.501, "c": 9.708, "beta": 112.66}, "sites": [["Ca", "2a", 0, 0, 0], ["Ca", "4i", 0.3807, 0, 0.3125], ["In", "4i", 0.2987, 0, 0.6555], ["Sn", "4i", 0.0776, 0, 0.3859], ["Sn", "4i", 0.3046, 0, 0.9602]], "relaxed_in": "r²SCAN", "starting_structure": "a guess, made by putting other elements into a structure that a learned potential had relaxed, and scaling its cell"}, "ground_state": {"method": "r²SCAN", "program": "dft", "energy_above_hull_meV_per_atom": 70, "magnetic_order": "none"}, "notes_on_the_results": {"notes": ["The free electrons' plasma energy is 2.24 eV (3.1 at 21° from c, 2.0 along b and 1.1 at 43° from a). The plasmon is given for light polarised in the direction in which the crystal conducts best. That polarisation's ε₁ first rises through zero at 0.52 eV, but with an ε₂ of 31 that is too damped to count as a plasmon. The lowest zero that is sharp, or has little loss, is the plasmon at 12.09 eV.", "Up to 8 eV, the mean ε₂ of the transitions between bands has local peaks of 27 at 1.3 eV and 27 at 2.4 eV. For light polarised in the direction in which the crystal conducts best, the ε₂ of the transitions between bands is already over 1 at 0.3 eV, the lowest energy that is looked at, so no onset is given. A clear window, in which it stays under 1 just above the plasmon, is looked for only where the plasmon lies under 5 eV.", "At 633 nm, by axis, ε is −3.3 + 22i at 19° from c, 12 + 28i at 42° from a and 19 + 21i along b. Depending on the polarisation, the reflectance runs from 50 to 58%, a contrast of 8 points.", "The absorption of a small sphere of it in water has no strong, clear peak between 0.5 and 5 eV, but rises to 95 μm² per μm³ by 5 eV. The sphere's plasmon needs ε₁ near −3.5 and a small ε₂.", "From 1.47 eV to 2.66 eV, ε₁ is negative for one polarisation and positive for another, and that is the widest of several such stretches. But to count as hyperbolic it has to be larger in size than ε₂ in both, and no such range is 0.05 eV wide. Within that stretch it comes nearest at 1.76 eV, where ε is −6.2 + 27i at 19° from c and 16 + 16i along b."]}, "run_times": {"this_property": ["r²SCAN single point with independent-particle optics (9 atoms, 240 k-points, 144 bands, k·p interpolation between the k-points): 3.0 min on 4 vCPUs (AMD EPYC)."]}}